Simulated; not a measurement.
{"formula": "SrBiMnSbO6", "space_group": "Pc", "property": "Bader charges", "method": {"name": "r²SCAN+U (U = 1.7 eV on Mn), with Bader's analysis of the density", "program": "our DFT code", "known_error": "In our tests on over 100 crystals, our DFT code's and VASP's mean charges of an element differed by 0.01 e in the median, and by about 0.3 e at most, in perchlorates, where our DFT code's match a calculation with all the electrons."}, "notes": ["A Bader charge is not an oxidation state: in a salt it's usually smaller, and in an alloy it also counts how the atoms share the space.", "Our own script averages the atoms' charges, and gives any maximum of the density on a bond between two like atoms of a non-metal or metalloid to those atoms.", "The values leave out spin–orbit coupling.", "The remaining notes are on the crystal's structure and ground state.", "In our tests on oxides, the gap in r²SCAN with a U missed measured ones by 0.5 eV on average, and was about as often too wide as too narrow.", "With spin–orbit coupling a gap in r²SCAN+U is usually too narrow, so it needn't be nearer the real one than the gap without.", "r²SCAN+U can choose the wrong magnetic order, or give one to a crystal that really has none."], "caution": "The crystal's structure or ground state is in some doubt; see the notes after the results.", "structure": {"cell": {"a": 5.585, "b": 5.885, "c": 9.855, "beta": 124.45}, "sites": [["Sr", "2a", 0, 0.2069, 0], ["Bi", "2a", 0.4613, 0.3145, 0.4733], ["Mn", "2a", 0.2394, 0.2383, 0.7476], ["Sb", "2a", 0.7422, 0.2444, 0.2555], ["O", "2a", 0.0011, 0.4873, 0.8103], ["O", "2a", 0.0785, 0.0601, 0.2973], ["O", "2a", 0.4236, 0.43, 0.241], ["O", "2a", 0.5119, 0.0336, 0.7103], ["O", "2a", 0.5696, 0.2939, 0.0176], ["O", "2a", 0.8862, 0.2189, 0.4946]], "relaxed_in": "r²SCAN+U (U = 1.7 eV on Mn)", "starting_structure": "a calculated one from the Alexandria database"}, "values": {"mean_charges_e": {"Sr": 1.63, "Bi": 1.94, "Mn": 1.56, "Sb": 3.0, "O": -1.35}, "mean_basin_volumes_Å3": {"Sr": 16.1, "Bi": 17.9, "Mn": 9.9, "Sb": 9.0, "O": 13.5}}, "ground_state": {"method": "r²SCAN+U", "program": "our DFT code", "energy_above_hull_meV_per_atom": 1, "magnetic_order": "antiferromagnetic"}, "notes_on_the_results": {"notes": ["The remaining notes are on the crystal's structure and ground state.", "The ground state's band edges weren't searched for again with spin–orbit coupling, so its gap with that may be too wide."]}, "run_times": {"this_property": ["Our DFT code, r²SCAN+U single point with Bader charges (40 atoms, 96 k-points, spin-polarised): 97 s on 16 vCPUs (AMD EPYC)."]}}